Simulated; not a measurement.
{"formula": "AuSn2Sb2", "space_group": "Pbam", "property": "Bader charges", "method": {"name": "r²SCAN+rVV10, with Bader's analysis of the density", "program": "our DFT code", "known_error": "In our tests on over 100 crystals, our DFT code's and VASP's mean charges of an element differed by 0.01 e in the median, and by about 0.3 e at most, in perchlorates, where our DFT code's match a calculation with all the electrons."}, "notes": ["A Bader charge is not an oxidation state: in a salt it's usually smaller, and in an alloy it also counts how the atoms share the space.", "Our own script averages the atoms' charges, and gives any maximum of the density on a bond between two like atoms of a non-metal or metalloid to those atoms.", "Electrons between the atoms, as in an electride, count as an atom's unless the density has a maximum there.", "The values leave out spin–orbit coupling."], "structure": {"cell": {"a": 5.904, "b": 11.233, "c": 3.922}, "sites": [["Au", "2a", 0, 0, 0], ["Sn", "4g", 0.1626, 0.3296, 0], ["Sb", "4h", 0.2374, 0.6231, 0.5]], "relaxed_in": "r²SCAN+rVV10", "starting_structure": "a calculated one from the Alexandria database"}, "values": {"mean_charges_e": {"Au": -0.69, "Sn": 0.4, "Sb": -0.05}, "mean_basin_volumes_Å3": {"Au": 24.4, "Sn": 24.9, "Sb": 28.0}}, "ground_state": {"method": "r²SCAN+rVV10", "program": "our DFT code", "energy_above_hull_meV_per_atom": 134, "magnetic_order": "none"}, "run_times": {"this_property": ["Our DFT code, r²SCAN+rVV10 single point with Bader charges (10 atoms, 324 k-points): 13 s on 16 vCPUs (AMD EPYC)."]}}